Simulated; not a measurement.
{"formula": "MnFe6Al3", "space_group": "P2_1/m", "property": "relaxed structure and formation energy", "method": {"name": "r²SCAN", "program": "dft", "known_error": "On magnetic metals in our tests, it missed measured formation enthalpies by 0.08 eV per atom and volumes by 2% on average. Its competing phases and elements may have used any of our builds. Put on one zero, their energies agreed within 0.13 meV per atom in nine of ten, but about one magnetic run in fifty ended in another state."}, "notes": ["A learned potential took the relaxation's first steps, and DFT finished it. No distortion of lower symmetry was looked for, except any that an order of spins or orbitals brings, so the crystal may be unstable against one.", "The hull is built from a list of measured and predicted phases of these elements, in the same method. Most of those were relaxed by a learned potential and then loosely by DFT, which in a few left the potential's cell as it was.", "In our tests the cohesive energies of 22 transition metals missed by 0.4 eV per atom on average, and a compound carries its elements' errors in proportion.", "The states at the Fermi level are averaged over about 0.1 eV.", "A label such as Fe1 counts that element's sites, in the structure's order.", "The formation energy is relative to antiferromagnetic δ-Mn (lower in r²SCAN than its usual form), ferromagnetic bcc Fe and fcc Al.", "Our list of phases has no other structure of this formula, so none was compared.", "r²SCAN puts the magnetic metals Cr, Fe and Co too low in energy beside many of their compounds, so one that has been made can seem unstable, most of all where that element is among its competing phases. In our tests, the formation energies of CoSb, Co₂P, Zr₂Co, HfCo₂, FeGe, FeSi and Cr₃Si lay about 0.1 to 0.2 eV per atom above measured ones, but those of Pt's alloys with Cr or Fe (CrPt₃, FePt, FePt₃ and Fe₃Pt) lay about as far below.", "r²SCAN can give a metal moments that are too large, or that the real one lacks, and can choose the wrong order."], "caution": "Some of these results are doubtful; see the notes after them.", "values": {"formation_energy_eV_per_atom": -0.146, "energy_above_hull_meV_per_atom": 69, "cohesive_energy_eV_per_atom": 4.35, "band_gap_eV": 0.0, "states_at_fermi_level_per_eV_per_atom": 0.49, "unenhanced_sommerfeld_coefficient_mJ_per_K2_per_mol_of_atoms": 1.16, "density_g_per_cm3": 6.24, "volume_Å3_per_atom": 12.53, "magnetic_order": "ferromagnetic", "kind_of_order_is_decided_in_this_method": true, "net_moment_μB_per_formula_unit": 17.78, "dimensions_of_bonding": 3, "is_polar": false, "nearest_neighbours_Å": {"Fe–Fe": 2.41, "Fe–Al": 2.47, "Mn–Al": 2.52}, "neighbours": {"Mn": "4 Al (1 at 2.52, 1 at 2.55 and 2 at 2.85 Å), 7 Fe at 2.55 to 2.88 Å and 2 Mn at 2.66 Å", "Fe1": "5 Fe (2 at 2.41, 2 at 2.49 and 1 at 2.63 Å), 2 Mn at 2.55 Å and 4 Al (1 at 2.64, 2 at 2.81 and 1 at 2.82 Å)", "Fe2": "6 Fe (2 at 2.46, 3 at 2.50 and 1 at 2.62 Å), 4 Al (1 at 2.56, 2 at 2.80 and 1 at 2.96 Å) and 1 Mn at 2.57 Å", "Fe3": "5 Fe at 2.41 to 2.63 Å and 6 Al (3 at 2.52, 2 at 2.77 and 1 at 2.80 Å)", "Fe4": "5 Fe at 2.46 to 2.89 Å, 3 Al (1 at 2.52 and 2 at 2.55 Å) and 3 Mn (1 at 2.61 and 2 at 2.78 Å)", "Fe5": "7 Fe at 2.49 to 2.89 Å and 6 Al at 2.55 to 2.87 Å", "Fe6": "6 Fe at 2.41 to 2.80 Å, 4 Al (1 at 2.47, 2 at 2.52 and 1 at 2.55 Å) and 1 Mn at 2.88 Å", "Al1": "10 Fe at 2.52 to 2.82 Å and 3 Al (1 at 2.58 and 2 at 2.86 Å)", "Al2": "3 Mn (1 at 2.52 and 2 at 2.85 Å), 8 Fe at 2.52 to 2.96 Å and 2 Al at 2.69 Å", "Al3": "9 Fe at 2.47 to 2.87 Å, 1 Mn at 2.55 Å and 3 Al (1 at 2.58 and 2 at 2.69 Å)"}, "lowest_mixture_of_other_formulas": [{"formula": "Fe3Al", "space_group": "R-3m", "share_of_atoms": 0.8, "formation_energy_eV_per_atom": -0.188, "structure_is_from": "our own calculations"}, {"formula": "MnAl", "space_group": "P4/mmm", "share_of_atoms": 0.2, "formation_energy_eV_per_atom": -0.324, "structure_is_from": "the Materials Project"}], "energy_above_that_mixture_meV_per_atom": 69}, "structure": {"cell": {"a": 6.276, "b": 4.028, "c": 10.891, "beta": 114.41}, "sites": [["Mn", "2e", -0.0262, 0.25, 0.4152], ["Fe", "2e", 0.0843, 0.25, 0.739], ["Fe", "2e", 0.2971, 0.25, 0.3277], ["Fe", "2e", 0.5016, 0.25, 0.9395], ["Fe", "2e", 0.6979, 0.25, 0.5408], ["Fe", "2e", 0.7659, 0.25, 0.8197], ["Fe", "2e", 0.9, 0.25, 0.136], ["Al", "2e", 0.1709, 0.25, 0.0144], ["Al", "2e", 0.3659, 0.25, 0.6135], ["Al", "2e", 0.5789, 0.25, 0.2119]], "relaxed_in": "r²SCAN", "before_relaxation": {"source": "a calculated one from the Alexandria database", "space_group": "P2_1/m", "cell": {"a": 6.971, "b": 4.005, "c": 8.519, "beta": 105.75}, "sites": [["Mn", "2e", 0.0501, 0.25, 0.4024], ["Fe", "2e", 0.1415, 0.25, 0.6934], ["Fe", "2e", 0.3388, 0.25, 0.302], ["Fe", "2e", 0.5547, 0.25, 0.8968], ["Fe", "2e", 0.7585, 0.25, 0.5054], ["Fe", "2e", 0.8519, 0.25, 0.8051], ["Fe", "2e", 0.954, 0.25, 0.1058], ["Al", "2e", 0.2496, 0.25, 0.0005], ["Al", "2e", 0.4503, 0.25, 0.6007], ["Al", "2e", 0.6481, 0.25, 0.1999]]}}, "notes_on_the_results": {"notes": ["The crystal's relaxation moved far from the starting structure."]}, "run_times": {"relaxation_and_ground_state": ["The learned potential PET-OMat, first guess at the structure, which DFT may not use (20 atoms): 9 s on 4 vCPUs (Intel Xeon).", "r²SCAN single point, 11 runs (20 atoms, spin-polarised): from 49 s to 2.7 min (both of those: 180 k-points, light settings) on 4 vCPUs, summing to 17 min.", "r²SCAN single point, 42 runs (spin-polarised, light settings): from 16 s to 52 s (both of those: 20 atoms, 180 k-points) on 16 vCPUs, summing to 20 min.", "r²SCAN single point, 2 runs (spin-polarised): 4 s (20 atoms, 336 k-points) and 5 s (40 atoms, 196 k-points) on one H100 GPU.", "r²SCAN relaxation, 2 runs (20 atoms, spin-polarised): 5 s (150 k-points, 5 steps) and 9 s (168 k-points, 16 steps) on one H100 GPU.", "r²SCAN relaxation, 3 runs (spin-polarised): from 77 s (40 atoms, 80 k-points, 6 steps) to 2.2 min (20 atoms, 150 k-points, 9 steps) on 16 vCPUs (AMD EPYC), summing to 5.2 min.", "r²SCAN single point, 3 runs (20 atoms, 200 k-points, spin-polarised, light settings): 58 s to 14 min each on 16 vCPUs (AMD EPYC), summing to 17 min.", "r²SCAN single point with band energies (20 atoms, 336 k-points, bands at 250 k-points, spin-polarised): 85 s on 16 vCPUs (AMD EPYC).", "Together these used 13 vCPU-hours and 23 s of an H100."]}}